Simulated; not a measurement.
{"formula": "HfGe(BO3)2", "space_group": "R-3", "property": "refractive index and optical absorption", "method": {"name": "r²SCAN by independent particles, moved to HSE06's gap, without excitons, local fields, phonons or spin–orbit coupling", "program": "dft", "known_error": "In our tests on 54 crystals with direct gaps over 1.2 eV, it missed the refractive index measured below the gap by 3% on average, while Abbe numbers were about a quarter too high, and absorption near the edge was often only half the measured."}, "notes": ["Coordinates of k are in the reciprocal axes of the conventional cell.", "The remaining notes are on the crystal's structure and ground state.", "The gap in r²SCAN is typically 20 to 30% too narrow, by our tests."], "structure": {"cell": {"a": 4.923, "c": 15.9}, "sites": [["Ge", "3a", 0, 0, 0], ["Hf", "3b", 0, 0, 0.5], ["B", "6c", 0, 0, 0.2444], ["O", "18f", 0.0383, 0.4058, 0.9108]], "relaxed_in": "r²SCAN", "starting_structure": "a guess, made by putting other elements into a known structure and scaling its cell"}, "values": {"refractive_index_at_long_wavelengths": 1.99, "electronic_permittivity": 3.97, "refractive_index_at_589_nm": 2.04, "refractive_index_at_589_nm_by_polarisation": {"across c": 2.06, "along c": 1.99}, "birefringence_at_long_wavelengths": 0.066, "birefringence_at_589_nm": 0.07, "abbe_number": 30, "onset_of_direct_absorption_at_1_per_μm_eV": 5.05, "onset_above_band_gap_eV": 0.09, "onset_of_direct_absorption_at_10_per_μm_eV": 5.12, "direct_absorption_at_589_nm_per_μm": 0, "efficiency_of_an_ideal_solar_cell_0.5_μm_thick_by_direct_absorption_percent": 0.0}, "ground_state": {"method": "r²SCAN", "program": "dft", "energy_above_hull_meV_per_atom": 149, "magnetic_order": "none"}, "notes_on_the_results": {"notes": ["Every transition is moved up by 0.91 eV, which makes the least direct gap 5.05 eV, as in HSE06. The band gap in HSE06 is 4.96 eV, and without phonons nothing is absorbed between the two.", "The transition across r²SCAN's least direct gap, at a point near k = (0.36, 0.08, 0.62), is allowed: its Kane energy 2|p|²/m is 1.22 eV, as a mean over polarisations (1.8 across c and 0.03 along c).", "Some polarisation reaches 1 per μm at 5.05 eV, and at 5.17 eV all of them do, a spread of 0.12 eV. By axis, it is first reached at 5.05 eV across c and 5.17 eV along c.", "Up to 12 eV, the mean ε₂, smoothed, has peaks of 4.7 at 5.7 eV, 5.5 at 7.4 eV, 6.3 at 8.2 eV and 3.4 at 10.9 eV.", "The onsets share the error of HSE06's gap. In our tests on crystals other than halides to which it gave 4 to 6 eV, HSE06 missed 14 measured band gaps by 0.4 eV on average, nearly always too narrow, and 28 edges of absorption by as much, either way."]}, "run_times": {"this_property": ["HSE06 single point with band energies (10 atoms, 4×4×4 k-mesh, bands at 2 k-points): 12 s on 16 vCPUs (AMD EPYC).", "r²SCAN single point with independent-particle optics, 2 runs (10 atoms, 196 k-points): 10 s (1 k-point for the optics, 22 empty bands) and 2.2 min (32 empty bands) on 4 vCPUs (AMD EPYC).", "Together these used 13 vCPU-minutes."]}}